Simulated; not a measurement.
{"property": "hyperfine couplings of a paramagnetic defect, as ESR and ENDOR would see them", "host": "rock-salt MgO", "formula": "MgO", "defect": "Na on a site of Mg next to a vacancy of O", "symbol": "Na_Mg–v_O", "charge": 0, "spin_S": "1/2", "method": "Every coupling is calculated by DFT, and not measured, in the plane-wave PAW program VASP 6.6.1 (a patched build), with the tensors as in Szász, Hornos, Marsman and Gali (Phys. Rev. B 88, 075202). Each is under its method's name: the screened hybrid HSE06; DD-PBE0, an unscreened hybrid with a share of 1/ε∞ = 0.333 of exact exchange (with ε∞ from r²SCAN in our DFT code); the meta-GGA r²SCAN; or the GGA PBEsol. With less exact exchange a trapped carrier tends to spread further. The cell has 160 sites, on r²SCAN's lattice from our DFT code, with the Γ point alone, a cutoff of 405 eV and the PAW files Mg_pv, Na_pv and O. The starting structure and the spin came from an earlier search over sites, shapes and spins, in r²SCAN and HSE06 in our DFT code. HSE06 relaxed it at that spin, aiming at forces under 0.05 eV/Å. Each method was then made self-consistent at that one structure and spin, from HSE06's orbitals. The contact term includes VASP's perturbative term for the core's polarisation at O, which VASP finds with a GGA's potential in every method. It leaves out the frozen core's polarisation at Mg and Na. The calculation is scalar-relativistic, with no spin–orbit coupling, and so has no g shift and no orbital term. It has no vibrations either. Nuclear spins, moments and abundances are from EasySpin's table, after Stone (IAEA INDC(NDS)-0658 and 0650).", "lab_check": "For nuclei other than transition-metal guests' own, the method passed its check against 73 measured couplings of 45 centres: HSE06's median error in a coupling's size was 7%, with 65 within 30%. DD-PBE0's was 7%, r²SCAN's 10% and PBEsol's 19%. HSE06's median error in 16 measured quadrupole couplings' sizes was 8%, and 58 of 71 centres had the point group of their source's model. Signs weren't checked, and many of the measured values were read from abstracts or from others' tables. Another 8 measured centres have no finished calculation.", "known_error": "In tests in HSE06 on a few centres, the largest coupling of the atom with the most spin changed by up to 7% in a cell twice as large (5 centres, in SiC, AlN, Si₃N₄ and HfO₂), by up to 3% with a higher cutoff and finer grids (9 centres), and by under 1% when relaxed further (10). In the first two of those tests, weaker couplings changed by up to 11% and 6%. All of those were at the Γ point. For five more centres in smaller cells of InGaZnO₄, In₂O₃ and ZnO, three of them at a mean-value point, the higher cutoff and finer grids changed none by over 4%. In narrower gaps the spin reaches further, and the errors are larger: for Se⁺ in Si, in PBEsol, 512 sites on a mesh changed the nearest Si's coupling by about 20%, and a weaker one by over a factor of two. Each PAW file was tested on a few small radicals or free ions, against all-electron X2C in PySCF in the same functional, with the coupling's operator by our own code. Each isotope below has VASP's error in a for the worst test with s-like spin, and for the worst with pure p or d spin, whose a comes from polarisation alone, where there was such a test. Those errors are percentages of the all-electron HSE06 value, and a positive one lies on the side away from zero. With p or d spin, much of r²SCAN's and PBEsol's difference from HSE06 in a is this error in the core's treatment, so b and the atoms' spins compare the functionals more fairly. The field gradients weren't tested in that way. Quadrupole couplings of B, Zn, Ga, Ge and In may be somewhat off. Searching 61 defects again, with three times the random moves, found a lower state at 7 of their 183 stable charges (4%).", "definitions": "Couplings are for H = S·A·I, with the state's whole spin S, and include the sign of the isotope's magnetic moment. The isotropic part a is the contact term. The axial part b is half of the dipolar principal value of largest size, so an axial tensor has a + 2b along its axis and a − b across it. At g = 2, 28.0 MHz splits a line by 1 mT. Vzz is the electric field gradient's principal value of largest size, and η is |Vxx − Vyy|/|Vzz|. In the methods other than HSE06, b and Vzz are from the principal values whose axes lie nearest to HSE06's. An atom's spin is the net spin, in electrons, of all the space that is nearer to it than to any other atom, so a vacancy's is shared among its neighbours. The parts by angular momentum are those within its PAW sphere, which misses much of a diffuse orbital and can take in some of a neighbour's. Places are in Å from the defect's middle. They and the axes are in the Cartesian frame of the primitive cell below. A small v is a vacancy.", "structure_in_HSE06": {"in_words": "One Na lies on a 6-fold site of Mg, with 5 O at 2.21 to 2.22 Å. A 6-fold site of O is empty, 2.09 Å from the Na.", "atoms_as_element_x_y_z_spin": ["Na -1.04 0.00 0.00 0.11", "Mg 3.22 0.00 0.00 0.16", "O -1.03 0.00 2.21 0.01", "O -1.03 -2.21 0.00 0.01", "O -1.03 0.00 -2.21 0.01", "O -3.26 0.00 0.00 0.00", "O -1.03 2.21 0.00 0.01", "Mg 1.02 0.00 -2.22 0.12", "Mg 1.02 0.00 2.22 0.12", "Mg 1.03 -2.22 0.00 0.12", "Mg 1.02 2.23 0.00 0.12"]}, "spin_on_all_atoms_by_element": {"HSE06": {"Mg": 0.67, "Na": 0.11, "O": 0.23}, "DD-PBE0": {"Mg": 0.67, "Na": 0.11, "O": 0.22}, "r²SCAN": {"Mg": 0.66, "Na": 0.1, "O": 0.24}, "PBEsol": {"Mg": 0.66, "Na": 0.1, "O": 0.24}}, "isotopes": {"²³Na": {"I": "3/2", "γ/2π_MHz/T": 11.269, "Q_barn": 0.104, "natural_abundance_percent": 100.0, "tests_on_radicals": {"with s-like spin": {"all_electron_a_in_HSE06_MHz": 877, "VASP's_error_percent": {"HSE06": -3, "r²SCAN": -13, "PBEsol": -3}}}}, "¹⁷O": {"I": "5/2", "γ/2π_MHz/T": -5.774, "Q_barn": -0.0256, "natural_abundance_percent": 0.038, "tests_on_radicals": {"with s-like spin": {"all_electron_a_in_HSE06_MHz": -275, "VASP's_error_percent": {"HSE06": 3, "r²SCAN": 15, "PBEsol": 6}}, "with pure p spin": {"all_electron_a_in_HSE06_MHz": -58.8, "VASP's_error_percent": {"HSE06": 5, "r²SCAN": 69, "PBEsol": 19}}, "VASP's_error_in_b_in_HSE06_percent": 2}}, "²⁵Mg": {"I": "5/2", "γ/2π_MHz/T": -2.608, "Q_barn": 0.199, "natural_abundance_percent": 10.0, "tests_on_radicals": {"with s-like spin": {"all_electron_a_in_HSE06_MHz": -177, "VASP's_error_percent": {"HSE06": 0, "r²SCAN": -6, "PBEsol": 0}}, "VASP's_error_in_b_in_HSE06_percent": 1}}}, "about_the_shells": "No symmetry was imposed on the runs. The approximate point group has those of the crystal's operations that keep the nearby atoms within 0.07 Å (0.2 Å in a flexible network, if its bonds match), and the main spins and their couplings within 15%, in HSE06 or on a mesh if one was run. Spins and tensors are averaged over it, since the supercell and its k-point often have less symmetry than the defect. Where they split like nuclei by more than that, the group found is too low. A shell is the nuclei of one element that lie about as far from the defect's middle and whose principal values match within about 5% of the largest, by symmetry or by chance. Its values are their mean, and its place, neighbours and axis are those of one of them. Only the defect's own atoms, those with the most spin and the most strongly coupled are given, and none that lies nearly as close to the defect's image in the next cell. The values are for one frozen structure, whose spin can be gathered on fewer atoms than ESR finds. A real centre that hops or tunnels between like distortions shows their average, and one on another of the host's sites may differ.", "approximate_point_group": "C4v", "shells": [{"nucleus": "²³Na", "count": 1, "role": "the defect's own", "place_Å": "-1.04 0.00 0.00", "from_the_nearest_atom_with_the_most_spin_Å": 4.27, "neighbours": "5 O at 2.21 to 2.22 Å", "spin_on_each_atom": {"HSE06": 0.107, "DD-PBE0": 0.109, "r²SCAN": 0.103, "PBEsol": 0.103}, "spin_in_its_sphere_in_HSE06": {"s": 0.005, "p": 0.007}, "isotropic_a_MHz": {"HSE06": 42.1, "DD-PBE0": 42.3, "r²SCAN": 37.0, "PBEsol": 44.2}, "axial_b_MHz": {"HSE06": 6.76, "DD-PBE0": 6.85, "r²SCAN": 7.06, "PBEsol": 6.29}, "principal_values_in_HSE06_MHz": [55.6, 35.3, 35.3], "axis_of_b_in_HSE06": "1.00 0.00 0.00", "quadrupole_coupling_eQVzz/h_MHz": {"HSE06": 4.26, "DD-PBE0": 4.23, "r²SCAN": 4.19, "PBEsol": 4.13}, "η_in_HSE06": 0.0}, {"nucleus": "¹⁷O", "count": 4, "place_Å": "3.12 0.00 -2.09", "from_the_nearest_atom_with_the_most_spin_Å": 2.09, "neighbours": "6 Mg at 2.09 to 2.13 Å", "spin_on_each_atom": {"HSE06": 0.022, "DD-PBE0": 0.022, "r²SCAN": 0.023, "PBEsol": 0.023}, "spin_in_its_sphere_in_HSE06": {"s": 0.002, "p": 0.015}, "isotropic_a_MHz": {"HSE06": -17.8, "DD-PBE0": -17.9, "r²SCAN": -18.7, "PBEsol": -18.0}, "core's_part_of_a_in_HSE06_MHz": 2.33, "axial_b_MHz": {"HSE06": -3.29, "DD-PBE0": -3.32, "r²SCAN": -3.68, "PBEsol": -3.14}, "principal_values_in_HSE06_MHz": [-24.4, -14.5, -14.5], "axis_of_b_in_HSE06": "-0.70 0.00 0.71", "quadrupole_coupling_eQVzz/h_MHz": {"HSE06": -0.48, "DD-PBE0": -0.47, "r²SCAN": -0.51, "PBEsol": -0.49}, "η_in_HSE06": 0.91}, {"nucleus": "¹⁷O", "count": 4, "place_Å": "1.05 -2.09 2.09", "from_the_nearest_atom_with_the_most_spin_Å": 3.67, "neighbours": "6 Mg at 2.09 to 2.14 Å", "spin_on_each_atom": {"HSE06": 0.02, "DD-PBE0": 0.02, "r²SCAN": 0.021, "PBEsol": 0.02}, "spin_in_its_sphere_in_HSE06": {"s": 0.002, "p": 0.013}, "isotropic_a_MHz": {"HSE06": -16.0, "DD-PBE0": -16.1, "r²SCAN": -16.8, "PBEsol": -16.5}, "core's_part_of_a_in_HSE06_MHz": 2.08, "axial_b_MHz": {"HSE06": -2.96, "DD-PBE0": -2.99, "r²SCAN": -3.31, "PBEsol": -2.8}, "principal_values_in_HSE06_MHz": [-22.0, -13.1, -13.1], "axis_of_b_in_HSE06": "0.01 0.71 -0.71", "quadrupole_coupling_eQVzz/h_MHz": {"HSE06": -0.56, "DD-PBE0": -0.56, "r²SCAN": -0.6, "PBEsol": -0.57}, "η_in_HSE06": 0.94}, {"nucleus": "²⁵Mg", "count": 1, "role": "the one with the most spin in HSE06", "place_Å": "3.22 0.00 0.00", "neighbours": "5 O at 2.03 to 2.09 Å", "spin_on_each_atom": {"HSE06": 0.156, "DD-PBE0": 0.158, "r²SCAN": 0.154, "PBEsol": 0.148}, "spin_in_its_sphere_in_HSE06": {"s": 0.007, "p": 0.009, "d": 0.004}, "isotropic_a_MHz": {"HSE06": -16.1, "DD-PBE0": -15.9, "r²SCAN": -15.1, "PBEsol": -17.3}, "axial_b_MHz": {"HSE06": -1.75, "DD-PBE0": -1.77, "r²SCAN": -1.84, "PBEsol": -1.61}, "principal_values_in_HSE06_MHz": [-19.6, -14.3, -14.3], "axis_of_b_in_HSE06": "1.00 0.00 0.00", "quadrupole_coupling_eQVzz/h_MHz": {"HSE06": 5.22, "DD-PBE0": 5.18, "r²SCAN": 4.77, "PBEsol": 5.1}, "η_in_HSE06": 0.0}, {"nucleus": "²⁵Mg", "count": 4, "place_Å": "1.02 0.00 -2.22", "from_the_nearest_atom_with_the_most_spin_Å": 3.13, "neighbours": "5 O at 2.02 to 2.10 Å", "spin_on_each_atom": {"HSE06": 0.123, "DD-PBE0": 0.124, "r²SCAN": 0.121, "PBEsol": 0.119}, "spin_in_its_sphere_in_HSE06": {"s": 0.005, "p": 0.007, "d": 0.003}, "isotropic_a_MHz": {"HSE06": -12.2, "DD-PBE0": -11.9, "r²SCAN": -11.7, "PBEsol": -13.7}, "axial_b_MHz": {"HSE06": -1.42, "DD-PBE0": -1.43, "r²SCAN": -1.48, "PBEsol": -1.33}, "principal_values_in_HSE06_MHz": [-15.0, -10.7, -10.7], "axis_of_b_in_HSE06": "0.03 0.00 1.00", "quadrupole_coupling_eQVzz/h_MHz": {"HSE06": 6.3, "DD-PBE0": 6.3, "r²SCAN": 5.86, "PBEsol": 5.97}, "η_in_HSE06": 0.37}, {"nucleus": "¹⁷O", "count": 4, "place_Å": "-1.03 -2.21 0.00", "from_the_nearest_atom_with_the_most_spin_Å": 4.8, "neighbours": "5 Mg at 2.02 to 2.11 Å and 1 Na at 2.21 Å", "spin_on_each_atom": {"HSE06": 0.011, "DD-PBE0": 0.011, "r²SCAN": 0.012, "PBEsol": 0.012}, "spin_in_its_sphere_in_HSE06": {"s": 0.001, "p": 0.008}, "isotropic_a_MHz": {"HSE06": -8.77, "DD-PBE0": -8.77, "r²SCAN": -8.91, "PBEsol": -9.17}, "core's_part_of_a_in_HSE06_MHz": 1.27, "axial_b_MHz": {"HSE06": -1.87, "DD-PBE0": -1.87, "r²SCAN": -2.16, "PBEsol": -1.79}, "principal_values_in_HSE06_MHz": [-12.5, -6.9, -6.89], "axis_of_b_in_HSE06": "0.70 0.72 0.00", "quadrupole_coupling_eQVzz/h_MHz": {"HSE06": 1.16, "DD-PBE0": 1.16, "r²SCAN": 1.15, "PBEsol": 1.1}, "η_in_HSE06": 0.39}, {"nucleus": "¹⁷O", "count": 4, "place_Å": "5.24 4.20 0.00", "from_the_nearest_atom_with_the_most_spin_Å": 4.66, "neighbours": "6 Mg at 2.09 to 2.11 Å", "spin_on_each_atom": {"HSE06": 0.001, "DD-PBE0": 0.001, "r²SCAN": 0.001, "PBEsol": 0.001}, "isotropic_a_MHz": {"HSE06": -1.26, "DD-PBE0": -1.12, "r²SCAN": -1.4, "PBEsol": -2.05}, "core's_part_of_a_in_HSE06_MHz": 0.05, "axial_b_MHz": {"HSE06": -0.14, "DD-PBE0": -0.14, "r²SCAN": -0.17, "PBEsol": -0.16}, "principal_values_in_HSE06_MHz": [-1.55, -1.13, -1.11], "axis_of_b_in_HSE06": "0.70 0.72 0.00", "quadrupole_coupling_eQVzz/h_MHz": {"HSE06": -0.04, "DD-PBE0": -0.04, "r²SCAN": -0.05, "PBEsol": -0.05}}, {"nucleus": "¹⁷O", "count": 4, "place_Å": "1.05 -4.20 -4.20", "from_the_nearest_atom_with_the_most_spin_Å": 6.33, "neighbours": "6 Mg at 2.09 to 2.11 Å", "spin_on_each_atom": {"HSE06": 0.001, "DD-PBE0": 0.001, "r²SCAN": 0.001, "PBEsol": 0.001}, "isotropic_a_MHz": {"HSE06": -1.21, "DD-PBE0": -1.07, "r²SCAN": -1.33, "PBEsol": -1.99}, "core's_part_of_a_in_HSE06_MHz": 0.04, "axial_b_MHz": {"HSE06": -0.12, "DD-PBE0": -0.12, "r²SCAN": -0.14, "PBEsol": -0.14}, "principal_values_in_HSE06_MHz": [-1.46, -1.1, -1.07], "axis_of_b_in_HSE06": "0.03 0.71 0.71", "quadrupole_coupling_eQVzz/h_MHz": {"HSE06": 0.09, "DD-PBE0": 0.09, "r²SCAN": 0.09, "PBEsol": 0.09}}], "agreement_between_methods": {"about": "Each is against HSE06. The overlap is 1 − Σ|s − s′|/Σ(|s| + |s′|) over all atoms, and is 1 where their spins are the same. The counts and the mean are over the shells above that have a principal value of 5 MHz or more in HSE06, and the mean is of the changes' sizes, in the principal value whose axis lies nearest to that of HSE06's largest.", "DD-PBE0": {"overlap_of_the_atoms'_spins": 0.99, "shells_with_the_same_sign_of_a": "6 of 6", "same_strongest_shell": true, "mean_change_in_the_largest_principal_value_percent": 1}, "r²SCAN": {"overlap_of_the_atoms'_spins": 0.98, "shells_with_the_same_sign_of_a": "6 of 6", "same_strongest_shell": true, "mean_change_in_the_largest_principal_value_percent": 6}, "PBEsol": {"overlap_of_the_atoms'_spins": 0.97, "shells_with_the_same_sign_of_a": "6 of 6", "same_strongest_shell": true, "mean_change_in_the_largest_principal_value_percent": 3}}, "host_crystal": {"space_group": "Fm-3m", "primitive_cell_Å": ["2.1019 -2.1019 0.0000", "-2.1019 0.0000 -2.1019", "2.1019 2.1019 0.0000"], "supercell_matrix": [[1, 4, 5], [-1, -2, 3], [3, -2, -1]], "nearest_image_Å": 12.6}, "run_times": ["a rough start in PBEsol or PBEsol+U, an HSE06 relaxation, and the couplings in HSE06 and then in the three other methods, in VASP (159 atoms): 2,390 s on 16 vCPUs (AMD EPYC)."]}